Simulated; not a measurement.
{"formula": "NiF2", "space_group": "P4_2/mnm", "property": "the thermal expansion, the Grüneisen parameter, and the volume and bulk modulus when warm", "method": {"name": "quasi-harmonic phonons, starting from the crystal as relaxed in r²SCAN+U (U = 2.4 eV on Ni)", "program": "The DFT code; the learned potential PET-OMat", "settings": {"functional": "PBEsol", "axes": false}, "run_in": "PBEsol", "by_quantity": ["bulk modulus: PBEsol, Reuss's bound at 300 K, on the crystal relaxed again in that", "Grüneisen parameter: PBEsol, quasi-harmonic to first order, at 300 K, on the crystal relaxed again in that", "heat capacity: PBEsol, quasi-harmonic to first order, at constant pressure, with the electrons' part, if any, at 300 K, on the crystal relaxed again in that", "linear thermal expansion: PBEsol, quasi-harmonic to first order, at 300 K, on the crystal relaxed again in that; a mean over directions", "mean linear thermal expansion: PBEsol, quasi-harmonic to first order, on the crystal relaxed again in that; a mean over directions"], "in_general": "Phonons at a few wavevectors are calculated with the crystal pulled and pushed, after relaxing it in the chosen functional. Grüneisen's relation gives the expansion, at the volume of 0 K. Further anharmonicity and magnetic disorder are left out. For 50 simple crystals at 300 K, PBEsol and r²SCAN were typically 5–10% off measurement, and one time in ten a quarter off (Adachi, 2009; Corruccini and Gniewek, 1961; others). The DFT code gives the forces and stresses. Our own scripts take the compliance and the phonons by finite differences, and sum over the modes. Learned potentials, on structures that they relaxed, usually guide the choice of wavevectors and swelling.", "caveats": ["Learned potentials only chose its wavevectors and screened its stability.", "This first-order formula was chosen here over the full quasi-harmonic one because it matched measured expansions better, and this crystal may have been among those compared."]}, "values": {"mean_linear_thermal_expansion_at_300_K_by_PBEsol_in_10⁻⁶/K": 8.2, "mean_linear_thermal_expansion_from_300_to_1000_K_by_PBEsol_in_10⁻⁶/K": 9.9, "mean_Grüneisen_parameter_at_300_K_by_PBEsol": 0.92, "thermal_pressure_coefficient_at_300_K_by_PBEsol_in_MPa/K": 2.95, "Reuss_bulk_modulus_at_300_K_by_PBEsol_in_GPa": "117.9 (and 124.4 at 0 K without vibrations)", "heat_capacity_at_constant_pressure_at_300_K_by_PBEsol_in_J/(K·mol_of_atoms)": 21.3, "volume_at_300_K_with_vibrations_by_PBEsol_in_Å³_per_atom": "11.01 (and 10.88 without them)", "mean_linear_thermal_expansion_at_300_K_in_the_full_quasi-harmonic_approximation_by_PBEsol_in_10⁻⁶/K": 8.6, "share_of_the_positive_part_of_the_expansion_at_300_K_that_modes_with_a_negative_Grüneisen_parameter_cancel_by_PBEsol_in_%": 13}, "structure": {"cell": {"a": 4.663, "c": 3.072}, "sites": [["Ni", "2a", 0, 0, 0], ["F", "4f", 0.303, 0.303, 0]], "relaxed_in": "r²SCAN+U (U = 2.4 eV on Ni)", "starting_structure": "a measured one from the Crystallography Open Database"}, "notes_on_the_results": {"notes": ["Thermal expansion, quasi-harmonic to first order, in the DFT code with PBEsol, after relaxing the crystal again in that method, to 10.88 Å³ per atom. Its largest moment there is 1.56 μB, where r²SCAN+U gave 1.75. The phonons are frozen waves at 6 special wavevectors, in supercells of up to 36 atoms, with the crystal pulled and pushed by up to 0.8%. As a check, a set that samples the zone more coarsely (one special wavevector, in a supercell of 24 atoms) gives a mean coefficient of 8.4 × 10⁻⁶/K and a mean Grüneisen parameter of 0.94. Both sets were chosen by the learned potential PET-OMat, which gives 9.4 × 10⁻⁶/K for the mean coefficient, on a structure that the potential relaxed and DFT didn't.", "At 300 K the mean linear coefficient is 8.2 × 10⁻⁶/K. The mean coefficient is 1.5 at 100 K, 6.0 at 200 K, 9.2 at 400 K, 9.8 at 500 K, 10.2 at 700 K, 10.5 at 1000 K and 10.6 at 1300 K, and averages 9.9 from 300 to 1000 K. The modes and the stiffness are kept as at 0 K, so a real crystal's coefficient usually rises further when hot.", "At 300 K the coefficient is the mean Grüneisen parameter, 0.92, times the heat capacity, 3.21 J/(K cm³), over three times the bulk modulus, 119.8 GPa by Reuss's bound, all at the volume that zero-point motion gives at 0 K. The first two multiply to the thermal pressure coefficient, by which the pressure rises at fixed volume: 2.95 MPa/K. The full quasi-harmonic approximation, which lets the crystal soften as it swells and here, as a simplification, takes each frequency as a straight line in the strain, gives 8.6 × 10⁻⁶/K, and in insulators tends to overshoot.", "The lowest third of the modes, at 149 cm⁻¹ on average and with 53% of their kinetic energy on F, have a Grüneisen parameter of 0.00, and add 0.0 × 10⁻⁶/K to the mean coefficient. For the middle third (272 cm⁻¹, 63% on F) those are 0.99 and 3.0, and for the highest (415 cm⁻¹, 83% on F) 2.05 and 5.2. In the coarser set of wavevectors the parameters differ from these by up to 0.05, and the frequencies by up to 2%. Modes with a negative Grüneisen parameter cancel 13% of what the rest adds. In the coarser set that share is 11%.", "Zero-point motion changes the static crystal's volume by +0.88%, and warming to 300 K by a further +0.34%, which makes 11.01 Å³ per atom. That takes the bulk modulus from the static crystal's 124.4 GPa to 117.9. The heat capacity at 300 K is 21.2 J/(K·mol of atoms) at constant volume, and 21.3 at constant pressure.", "The calculated modes' frequencies follow, in cm⁻¹ at the volume of 0 K, with each one's Grüneisen parameter under an even pressure in brackets. At q = (0, 0, 1/6), which stands for 16.7% of the zone: 2 × 55 (−0.08), 107 (−3.87), 117 (1.12), 195 (0.39), 2 × 213 (−0.14), 238 (0.20), 2 × 267 (1.31), 2 × 313 (1.87), 378 (1.79), 390 (2.21), 2 × 414 (2.72), 459 (1.21), 480 (1.79). At q = (1/2, 0, 1/6), which stands for 33.3% of the zone: 2 × 112 (−0.39), 2 × 140 (0.58), 2 × 192 (1.00), 2 × 208 (0.48), 2 × 258 (0.62), 2 × 321 (1.67), 2 × 365 (1.88), 2 × 413 (2.15), 2 × 479 (2.00). At q = (1/2, 1/2, 1/6), which stands for 16.7% of the zone: 2 × 107 (−0.29), 2 × 161 (0.62), 2 × 171 (−0.76), 2 × 176 (0.69), 2 × 301 (1.02), 2 × 316 (1.84), 2 × 368 (1.73), 2 × 414 (2.64), 2 × 460 (1.80). At Z, which stands for 8.3% of the zone: 2 × 166 (−0.05), 2 × 183 (−0.66), 2 × 191 (1.03), 2 × 200 (−0.20), 2 × 281 (1.02), 2 × 356 (1.80), 2 × 369 (1.30), 2 × 384 (3.30), 2 × 464 (1.95). At R, which stands for 16.7% of the zone: 2 × 148 (−0.33), 2 × 169 (−0.71), 2 × 181 (0.80), 2 × 216 (−0.06), 2 × 308 (1.51), 2 × 325 (2.30), 2 × 368 (1.54), 2 × 402 (1.69), 2 × 461 (2.48). At A, which stands for 8.3% of the zone: 2 × 114 (−1.88), 2 × 187 (−0.42), 2 × 199 (0.96), 2 × 222 (0.17), 2 × 273 (1.02), 2 × 355 (1.35), 2 × 361 (1.73), 2 × 385 (3.31), 2 × 470 (1.95). Here q is in the reciprocal axes of the conventional cell.", "In DFT the crystal is stable at the wavevectors that were calculated, near the volume that zero-point motion gives it, and hasn't been tested elsewhere. It is stable throughout the zone in the learned potential PET-OMat, on a structure that the potential relaxed and DFT didn't. Left out are defects, melting and other changes of phase, and any anharmonicity beyond the modes' shift with strain. The spins keep their order at 0 K, so what its loss does to the volume, which makes Invar and other magnets shrink, is left out too."]}, "run_times": {"this_calculation": ["PBEsol single point, 12 runs (6 atoms, spin-polarised): from 6 s (128 k-points) to 14 s (588 k-points) on 4 vCPUs (Intel Xeon), summing to 1.9 min.", "PBEsol single point, 40 runs (spin-polarised): from 16 s (12 atoms, 192 k-points) to 2.8 min (36 atoms, 64 k-points) on 16 vCPUs, summing to 54 min.", "PBEsol relaxation (6 atoms, 128 k-points, spin-polarised, 5 steps): 15 s on 4 vCPUs (Intel Xeon).", "The learned potential PET-OMat, relaxation, and quasi-harmonic phonons in supercells (6-atom unit cell): 33 s on 4 vCPUs (Intel Xeon).", "Together these used 15 vCPU-hours."]}}